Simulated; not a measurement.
{"formula": "BiAlO3", "space_group": "Pcca", "property": "lattice thermal conductivity", "of": {"temperature_K": 600}, "method": {"name": "the phonons' Boltzmann equation with three-phonon, four-phonon and isotope scattering, and wave-like tunnelling between branches, on forces from r²SCAN", "program": "The DFT code, phono3py 4.13 and FourPhonon 1.3, with our own scripts for the force constants", "known_error": "In our test of r²SCAN near 300 K on 7 crystals with such strongly damped phonons, it was typically a factor of 1.4 from the measured value, and mostly too low."}, "notes": ["The crystal is taken as perfectly ordered, and any mixing of its elements on one kind of site, as in a solid solution, would usually lower the conductivity, and greatly if their masses differ widely.", "The conductivity is a mean over directions, for the perfect lattice as it is at 0 K, whether or not that survives to this temperature.", "The force constants were fitted to the forces in 70 randomly displaced supercells, with Born charges found by perturbation theory with r²SCAN.", "The strongest bonds set the cubic forces' share, which says little of a loosely held atom.", "The carriers' medians are weighted by the heat that each mode carries, and that of the free path needn't be the product of the other two. These medians follow whichever modes still carry the heat, so more scattering can raise them.", "The carriers' speed along a direction is only its part that way, and the figures that name no direction are of the mean.", "Branches are counted from the lowest at each wavevector.", "The phonons' mesh has 315 wavevectors, and a listed mode's share of the heat is that of all its equivalent wavevectors together. The modes nearest Γ also stand for the longer waves that the mesh misses, so their shares, and those of the lowest frequencies, depend on the mesh. The four-phonon rates are sampled at random, so the lifetime and share of a mode that is scattered mostly that way can be far off.", "Tunnelling between branches is in the conductivity, and is left out of the shares of the heat and of the medians.", "An element's sites are numbered in the order in which the structure lists them.", "Wavevectors q are in the reciprocal axes of the conventional cell.", "The vibrations are calculated without spin–orbit coupling, which can shift them with such heavy atoms.", "The remaining notes are on the crystal's structure and ground state.", "With spin–orbit coupling a gap in r²SCAN is usually too narrow, so it needn't be nearer the real one than the gap without."], "caution": "Some of these results are doubtful; see the notes after them.", "values": {"conductivity_W_per_m_K": 2.4, "conductivity_by_axis_W_per_m_K": {"a": 3.3, "b": 2.4, "c": 1.5}, "isotopically_pure_conductivity_W_per_m_K": 2.4, "conductivity_in_100_nm_grains_W_per_m_K": 2.1, "conductivity_by_axis_within_one_100_nm_grain_W_per_m_K": {"a": 2.9, "b": 2.1, "c": 1.3}, "frequency_below_which_heat_is_carried_in_100_nm_grains_cm-1": {"50%": 74, "90%": 403}, "percent_of_heat_by_the_lowest_three_branches_in_100_nm_grains": 39, "lattice_thermal_diffusivity_mm2_per_s": 0.84, "isochoric_heat_capacity_MJ_per_m3_K": 2.85, "heat_carriers": {"median_free_path_nm": 5.3, "median_speed_km_per_s": 2.2, "median_lifetime_ps": 3.5, "percent_of_heat_capacity_that_carries_half_the_heat": 2.0}, "heat_carriers_along_the_best_direction": {"median_speed_km_per_s": 2.0, "median_lifetime_ps": 2.7, "percent_of_heat_capacity_that_carries_half_the_heat": 1.4}, "heat_carriers_along_the_worst_direction": {"median_speed_km_per_s": 1.5, "median_lifetime_ps": 5.6, "percent_of_heat_capacity_that_carries_half_the_heat": 0.51}, "frequency_below_which_heat_is_carried_cm-1": {"50%": 57, "90%": 380}, "percent_of_heat_by_frequency_cm-1": {"0 to 50": 45, "50 to 100": 19, "100 to 150": 7, "150 to 200": 7, "200 to 250": 3, "250 to 300": 4, "300 to 350": 4, "350 to 400": 3, "400 to 450": 2, "450 to 500": 2, "over 500": 4}, "percent_of_heat_by_branch": {"1": 21, "2": 17, "3": 9, "4": 5, "5": 4, "6": 2, "7 to 60": 43}, "modes_that_carry_the_most_heat": [{"branch": 1, "at": "q = (1/7, 0, 0)", "equivalent_wavevectors": 2, "frequency_cm-1": 22, "speed_km_per_s": 2.6, "lifetime_ps": 42, "percent_of_heat": 3.6}, {"branch": 1, "at": "q = (1/7, 1/9, 1/5)", "equivalent_wavevectors": 8, "frequency_cm-1": 30, "speed_km_per_s": 2.3, "lifetime_ps": 18, "percent_of_heat": 3.1}, {"branch": 3, "at": "q = (0, 0, 1/5)", "equivalent_wavevectors": 2, "frequency_cm-1": 27, "speed_km_per_s": 4.0, "lifetime_ps": 22, "percent_of_heat": 3.0}, {"branch": 2, "at": "q = (1/7, 1/9, 0)", "equivalent_wavevectors": 4, "frequency_cm-1": 32, "speed_km_per_s": 2.4, "lifetime_ps": 22, "percent_of_heat": 2.5}, {"branch": 3, "at": "q = (0, 1/9, 0)", "equivalent_wavevectors": 2, "frequency_cm-1": 39, "speed_km_per_s": 5.1, "lifetime_ps": 8.5, "percent_of_heat": 2.2}, {"branch": 2, "at": "q = (0, 1/9, 1/5)", "equivalent_wavevectors": 4, "frequency_cm-1": 26, "speed_km_per_s": 2.5, "lifetime_ps": 20, "percent_of_heat": 2.1}, {"branch": 2, "at": "q = (1/7, 0, 0)", "equivalent_wavevectors": 2, "frequency_cm-1": 27, "speed_km_per_s": 2.7, "lifetime_ps": 21, "percent_of_heat": 1.9}, {"branch": 1, "at": "q = (1/7, 0, 1/5)", "equivalent_wavevectors": 4, "frequency_cm-1": 28, "speed_km_per_s": 2.3, "lifetime_ps": 19, "percent_of_heat": 1.9}], "heat_capacity_weighted_anharmonic_linewidth_percent_of_frequency": 4.6, "cubic_forces_at_classical_thermal_displacements_percent_of_harmonic": 20, "four_phonon_percent_of_heat_carrying_phonons_scattering": 20, "tunnelling_percent_of_conductivity": 28}, "structure": {"cell": {"a": 5.335, "b": 5.052, "c": 9.905}, "sites": [["Bi", "4d", 0.25, 0, 0.1094], ["Al", "4e", 0.25, 0.5, 0.3536], ["O", "4c", 0, 0.3842, 0.25], ["O", "8f", 0.1091, 0.2356, 0.9443]], "relaxed_in": "r²SCAN", "starting_structure": "a guess, made by putting other elements into another crystal's structure, and relaxing or resizing it with learned potentials"}, "ground_state": {"method": "r²SCAN", "program": "dft", "energy_above_hull_meV_per_atom": 46, "magnetic_order": "none"}, "notes_on_the_results": {"notes": ["The conductivity would be 20% higher without four-phonon scattering, and unchanged in the relaxation-time approximation.", "Our own correction for the longest sound waves, which phono3py's mesh samples poorly, gives 9% of the conductivity.", "The grains' walls are taken to scatter every phonon. The conductivity in grains includes 0.66 W/(m K) of tunnelling, which was calculated again with the walls' scattering added to the modes' widths. The values by axis within one grain include tunnelling.", "Tunnelling isn't calculated again for the mean values without four-phonon scattering and with one isotope of each element, but is held at 0.66 W/(m K).", "By the fitted force constants, the lowest optical mode at Γ is 28 cm⁻¹, moving the atoms mostly along b, with 65% of its kinetic energy on Bi and 30% on O (21% on O2); and the lowest mode of the waves that double the cell, at q = (0, 0, 1/2), is 25 cm⁻¹, with 64% of its kinetic energy on Bi and 27% on O (17% on O2). Under 40 cm⁻¹ the fit can be off by tens of cm⁻¹, and can hide a weak instability. A mode can be low because its atoms are heavy, so these shares needn't show which atom is held most loosely.", "At 600 K its phonons are strongly damped. Heat then also shifts their frequencies, which is left out, and can change the value by a third or more.", "A separate calculation of its harmonic spectrum, by frozen waves, found no imaginary mode at its own wavevectors.", "The remaining notes are on the crystal's structure and ground state.", "Without spin–orbit coupling, a wide gap in r²SCAN of an oxide of Bi is typically within about 10% of the measured edge of absorption."]}, "run_times": {"this_property": ["Drawing of randomly displaced supercells: 2 s on 4 vCPUs (Intel Xeon).", "r²SCAN single point, 74 runs: from 8 s (80 atoms, 4 k-points) to 23 s (100 atoms, 2×2×2 k-mesh) on 16 vCPUs (AMD EPYC), summing to 16 min.", "r²SCAN DFPT permittivity and Born charges with their ground state (20 atoms, 72 k-points, further k-points of its own for the field's response): 17 s on 16 vCPUs (AMD EPYC).", "phono3py and FourPhonon, phonon Boltzmann transport with three-phonon scattering and randomly sampled four-phonon processes, after a fit of force constants to given forces (20 atoms, 315 three-phonon q-points): 4.0 min on 16 vCPUs (AMD EPYC).", "Together these used 5.5 vCPU-hours."]}}